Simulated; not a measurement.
{"formula": "DyNiGe2", "space_group": "Cmcm", "property": "Bader charges", "method": {"name": "r²SCAN, with Bader's analysis of the density", "program": "our DFT code", "known_error": "In our tests on ten compounds of lanthanides with 4f in the core, our DFT code's charge on the lanthanide was 0.03 to 0.08 e higher than VASP's, and no other element's differed by more."}, "notes": ["Sites are numbered by element in the order of the structure's list, and are given only where an element's atoms differ by 0.05 e or more.", "A Bader charge is not an oxidation state: in a salt it's usually smaller, and in an alloy it also counts how the atoms share the space.", "Our own script averages the atoms' charges, and gives any maximum of the density on a bond between two like atoms of a non-metal or metalloid to those atoms.", "Electrons between the atoms, as in an electride, count as an atom's unless the density has a maximum there.", "The remaining notes are on the crystal's structure and ground state.", "Dy is calculated as trivalent, with its 4f electrons held in the core, so their moment and levels are left out. Its PAW file is pslibrary's, regenerated with an added f projector that was set by agreement with VASP."], "structure": {"cell": {"a": 4.074, "b": 16.634, "c": 4.119}, "sites": [["Dy", "4c", 0, 0.1083, 0.25], ["Ni", "4c", 0, 0.3214, 0.25], ["Ge", "4c", 0, 0.4584, 0.25], ["Ge", "4c", 0, 0.749, 0.25]], "relaxed_in": "r²SCAN", "starting_structure": "a calculated one from the Materials Project"}, "values": {"mean_charges_e": {"Dy": 1.62, "Ni": -0.58, "Ge": -0.52}, "charges_of_unlike_sites_e": {"Ge1": -0.8, "Ge2": -0.24}, "mean_basin_volumes_Å3": {"Dy": 16.7, "Ni": 14.2, "Ge": 19.5}}, "ground_state": {"method": "r²SCAN", "program": "our DFT code", "energy_above_hull_meV_per_atom": 0, "magnetic_order_without_4f_moments": "none"}, "run_times": {"this_property": ["Our DFT code, r²SCAN single point with Bader charges (8 atoms, 576 k-points): 33 s on 4 vCPUs (AMD EPYC)."]}}